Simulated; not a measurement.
{"formula": "Tl2HgGeTe4", "space_group": "I-42m", "property": "infrared spectrum", "method": {"name": "r²SCAN+rVV10, from the harmonic vibrations at Γ and the Born charges, with the response to a field in r²SCAN", "program": "dft", "known_error": "In our tests of r²SCAN on 200 measured infrared and Raman lines of 41 crystals, half of the frequencies were within 1.6% and nine in ten within 7%, soft ones worst, but no intensity was compared with a measurement."}, "notes": ["By symmetry, the optical modes are 2A1 + B1, seen in Raman spectra alone; 4B2 + 6E, seen in both Raman and infrared spectra; and 2A2, seen in neither.", "Only a few kinds of bond are examined in naming a mode's motion, so it may also stretch others.", "The lines are at their harmonic, transverse frequencies. Stability away from Γ wasn't calculated. Intensities are areas, averaged over directions and for a mole of the formula as it's written. A relative one has the largest as 100, and is null where symmetry forbids the line. Brackets give the direction of the field that is absorbed. Only the main shares of the kinetic energy are given.", "The remaining notes are on the crystal's structure and ground state.", "The ground state's two gaps alone don't show whether spin–orbit coupling has inverted the bands."], "caution": "Some of these results are doubtful; see the notes after them.", "values": {"infrared_active_lines": 10, "strongest_line_cm-1": null}, "structure": {"cell": {"a": 8.421, "c": 7.121}, "sites": [["Tl", "4c", 0, 0.5, 0], ["Hg", "2a", 0, 0, 0], ["Ge", "2b", 0, 0, 0.5], ["Te", "8i", 0.1749, 0.1749, 0.2763]], "relaxed_in": "r²SCAN+rVV10", "starting_structure": "a measured one from the Crystallography Open Database"}, "ground_state": {"method": "r²SCAN+rVV10", "program": "dft", "energy_above_hull_meV_per_atom": 0, "magnetic_order": "none"}, "notes_on_the_results": {"notes": ["In r²SCAN+rVV10 the gap is only 0.15 eV, under the 0.3 eV that we ask of an infrared spectrum. So the spectrum's numbers are only as calculated, and none but the number of lines counts as a value.", "The second strongest line, at 126 cm⁻¹, is 83% as strong as the strongest, so a small error could make them change places.", "The Born charges, as means over directions and each element's atoms, are 2.50 for Tl, 2.85 for Hg, 2.45 for Ge and −2.57 for Te. A line's dipole needn't follow from the mean Born charges, since their principal values run from 2.06 to 3.16 for Tl, from 2.30 to 3.94 for Hg, from 1.80 to 3.74 for Ge and from −3.24 to −2.03 for Te.", "Spin–orbit coupling may invert the bands, and these values, which leave it out, could then be far off.", "The remaining notes are on the crystal's structure and ground state.", "In r²SCAN+rVV10, a gap as narrow as this crystal's is often half the real one, or less."]}, "run_times": {"this_property": ["r²SCAN+rVV10 finite-difference Γ-point phonons with their ground state (8 atoms, 192 k-points): 67 s on 16 vCPUs (AMD EPYC).", "r²SCAN DFPT permittivity and Born charges with their ground state (8 atoms, 192 k-points, 8×8×8 k-mesh for the density and further k-points of its own for the field's response): 81 s on 16 vCPUs (AMD EPYC).", "Together these used 39 vCPU-minutes."]}}